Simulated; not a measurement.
{"formula": "Sc2AsTe", "space_group": "P6_3/mmc", "property": "thermal expansion", "method": {"name": "the quasi-harmonic approximation to first order (Grüneisen's relation), by finite displacements in r²SCAN", "program": "The DFT code for the forces and stresses, with our own scripts for the phonons and their sums", "known_error": "In our test of r²SCAN on 24 metals, mostly elements, the mean coefficient near 300 K was typically 10% from the measured one, and nine in ten were within 27%, while along an axis r²SCAN and PBEsol differed by up to 7 × 10⁻⁶/K in seven metals, and by 17 in a layered one."}, "notes": ["The phonons are frozen waves at 2 special wavevectors, in supercells of up to 32 atoms, with the crystal pulled and pushed by up to 0.8%.", "The modes and the stiffness are kept as at 0 K, so above 300 K a real crystal's coefficient usually rises further than these do.", "The full quasi-harmonic approximation, which lets the crystal soften as it swells, is no surer than the first order. Here the full approximation takes each frequency as a straight line in the strain. In our test on seven cubic crystals, a fifth to a third of its rise over the first-order value came from that simplification.", "In our test, a finer set of wavevectors typically moved the Grüneisen parameter of a group of modes by under 0.1, but by up to 0.4, and its mean frequency by up to 6%.", "The listed modes are at the volume of 0 K, and their Grüneisen parameters are for pressure from all sides. A single mode's is less sure than a group's, above all at a low frequency.", "In a metal the axes are much less sure than their mean.", "Left out are defects, melting and other changes of phase, and any anharmonicity beyond the modes' shift with strain.", "A mean coefficient is over the directions, and at one temperature unless a range is named. The bulk moduli are Reuss's bound. Those at 0 and 300 K are the static lattice's at those temperatures' volumes, so they have only the softening that comes from swelling. The modes are grouped by frequency, and their Grüneisen parameters are weighted by heat capacity. Those, the thermal pressures and any compliances are at the volume of 0 K with zero-point motion, and the mean coefficient is the thermal pressure over three times the modulus there.", "Wavevectors q are in the reciprocal axes of the conventional cell.", "The values leave out spin–orbit coupling."], "caution": "The crystal's structure or ground state is in some doubt; see the notes after the results.", "values": {"mean_linear_expansion_at_300_K_1e-6_per_K": 11.2, "expansion_by_axis_at_300_K_1e-6_per_K": {"a": 11.6, "b": 11.6, "c": 10.5}, "thermal_pressure_by_axis_at_300_K_MPa_per_K": {"a": 2.6, "b": 2.6, "c": 2.6}, "compliances_at_0_K_per_TPa": {"S11 + S12": 7.1, "S13": -2.66, "S33": 9.24}, "mean_linear_expansion_by_temperature_1e-6_per_K": {"100 K": 7.0, "200 K": 10.3, "300 K": 11.2, "400 K": 11.6, "500 K": 11.8, "700 K": 12.0, "1000 K": 12.2, "1300 K": 12.4}, "mean_linear_expansion_from_300_to_1000_K_1e-6_per_K": 11.9, "fully_quasi_harmonic_expansion_at_300_K_1e-6_per_K": 11.8, "electrons_part_of_expansion_1e-6_per_K": 0.1, "mean_gruneisen_parameter_at_300_K": 1.52, "mean_frequency_by_third_of_the_modes_cm-1": {"lowest": 101, "middle": 167, "highest": 234}, "gruneisen_parameter_by_third_of_the_modes": {"lowest": 1.0, "middle": 1.8, "highest": 1.8}, "part_of_mean_expansion_by_third_of_the_modes_1e-6_per_K": {"lowest": 2.5, "middle": 4.4, "highest": 4.2}, "thermal_pressure_at_300_K_MPa_per_K": 2.6, "zero_point_swelling_percent_of_volume": 0.46, "volume_at_300_K_Å3_per_atom": 23.1, "density_at_300_K_g_per_cm3": 5.26, "static_bulk_modulus_GPa": 79, "bulk_modulus_at_0_K_GPa": 78, "bulk_modulus_at_300_K_GPa": 76, "heat_capacity_at_constant_pressure_at_300_K_J_per_K_mol_atoms": 24.2, "specific_heat_at_300_K_J_per_g_K": 0.332, "electrons_part_of_heat_capacity_J_per_K_mol_atoms": 0.4, "calculated_wavevectors": [{"at": "q = (1/4, 0, 1/2)", "percent_of_zone": 50.0, "modes_as_cm-1_and_gruneisen_parameter": [[73, 1.0], [73, 1.0], [74, 0.9], [74, 0.9], [99, 0.6], [99, 0.6], [122, 1.6], [122, 1.6], [128, 1.7], [128, 1.7], [150, 1.5], [150, 1.5], [187, 2.08], [187, 2.08], [193, 2.13], [193, 2.13], [219, 1.85], [219, 1.85], [235, 1.8], [235, 1.8], [244, 1.75], [244, 1.75], [249, 1.69], [249, 1.69]]}, {"at": "q = (1/4, 1/4, 1/2)", "percent_of_zone": 50.0, "modes_as_cm-1_and_gruneisen_parameter": [[97, 0.6], [97, 0.6], [102, 0.7], [102, 0.7], [112, 0.9], [112, 0.9], [127, 1.4], [127, 1.4], [140, 1.6], [140, 1.6], [153, 1.3], [153, 1.3], [190, 2.23], [190, 2.23], [194, 2.09], [194, 2.09], [210, 1.81], [210, 1.81], [229, 1.93], [229, 1.93], [240, 1.89], [240, 1.89], [244, 1.86], [244, 1.86]]}]}, "structure": {"cell": {"a": 3.976, "c": 13.342}, "sites": [["Sc", "4f", "1/3", "2/3", 0.6075], ["As", "2a", 0, 0, 0], ["Te", "2c", "1/3", "2/3", 0.25]], "relaxed_in": "r²SCAN", "starting_structure": "a guess, made by putting other elements into another crystal's structure, and relaxing or resizing it with learned potentials"}, "ground_state": {"method": "r²SCAN", "program": "dft", "energy_above_hull_meV_per_atom": 0, "magnetic_order": "none"}, "notes_on_the_results": {"notes": ["The wavevectors were chosen by the learned potentials PET-OMAD and PET-MAD, which give 11.4 and 11.5 × 10⁻⁶/K for the mean coefficient at 300 K, on structures that the potentials relaxed and DFT didn't. In our tests such a set typically missed a denser one's mean coefficient by 1%, and one time in ten by 4%, and an axis by three times as much.", "No mode at these wavevectors has a negative Grüneisen parameter.", "In DFT the crystal has no imaginary mode at the wavevectors that were calculated for these numbers, near the volume that zero-point motion gives it. The electrons are smeared by 0.25 eV, which can hide an instability that comes from states near the Fermi level. The crystal is stable throughout the zone in the learned potentials PET-OMAD, PET-MAD and PET-OMat, on structures that the potentials relaxed and DFT didn't.", "A separate calculation of its harmonic spectrum, by frozen waves, found no imaginary mode at its own wavevectors.", "The remaining notes are on the crystal's structure and ground state.", "Learned potentials relaxed some other structures of this formula and put them higher, and DFT didn't calculate them, so one may still be lower."]}, "run_times": {"this_property": ["The learned potential PET-OMAD, relaxation, and quasi-harmonic phonons in supercells (8-atom unit cell): 1.7 min on 4 vCPUs (AMD EPYC).", "The learned potential PET-MAD, relaxation, and quasi-harmonic phonons in supercells (8-atom unit cell): 2.2 min on 4 vCPUs (AMD EPYC).", "The learned potential PET-OMat, relaxation, and quasi-harmonic phonons in supercells (8-atom unit cell): 87 s on 4 vCPUs (AMD EPYC).", "r²SCAN single point, 12 runs (8 atoms, 588 k-points): 20 to 37 s each on 4 vCPUs (Intel Xeon), summing to 5.6 min.", "r²SCAN single point, 28 runs (32 atoms): from 33 s to 2.0 min (both of those: 60 k-points) on 16 vCPUs, summing to 31 min.", "Together these used 9.0 vCPU-hours."]}}